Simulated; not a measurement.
{"formula": "YPaSe4", "space_group": "C2/m", "property": "electric field gradients and quadrupole couplings", "method": {"name": "r²SCAN+rVV10", "program": "dft", "known_error": "In our tests on 74 crystals, 83 quadrupole couplings of various elements lay typically 10% from the measured ones, and within 25% four times in five, though small ones can be far off."}, "notes": ["The gradients are for atoms at rest. Vzz is the tensor's principal value of largest size. A site's number counts its element's sites in the structure's order. The gradients are calculated with harder PAW data than usual, which can change the gradients at elements other than Pa by about a tenth.", "Spin–orbit coupling is left out, which can move the gradients at and beside Pa. In our tests it moved some heavy elements' by next to nothing, and Bi's in Bi₂Se₃ by over half.", "The remaining notes are on the crystal's structure and ground state.", "Few compounds of Pa have been made, so a missing competing phase is likelier than usual.", "The gap in r²SCAN+rVV10 is typically 20 to 30% too narrow, by our tests.", "With spin–orbit coupling a gap in r²SCAN+rVV10 is usually too narrow, so it needn't be nearer the real one than the gap without."], "caution": "Some of these results are doubtful; see the notes after them.", "structure": {"cell": {"a": 14.247, "b": 4.159, "c": 7.065, "beta": 120.23}, "sites": [["Y", "2a", 0, 0, 0], ["Pa", "2d", 0, 0.5, 0.5], ["Se", "4i", 0.1242, 0, 0.7816], ["Se", "4i", 0.3779, 0, 0.6989]], "relaxed_in": "r²SCAN+rVV10", "starting_structure": "a calculated one from the Alexandria database"}, "values": {"sites": {"Y": {"Vzz_1e21_V_per_m2": 2.99, "asymmetry": 0.02}, "Pa": {"Vzz_1e21_V_per_m2": 19.5, "asymmetry": 0.32, "Vzz_axis": "at 76° to its shortest bond (to Se)"}, "Se1": {"Vzz_1e21_V_per_m2": 1.26, "asymmetry": 0.45}, "Se2": {"Vzz_1e21_V_per_m2": -2.28, "asymmetry": 0.86}}}, "ground_state": {"method": "r²SCAN+rVV10", "program": "dft", "energy_above_hull_meV_per_atom": 25, "magnetic_order": "none"}, "notes_on_the_results": {"notes": ["Where the asymmetry is near 1, Vzz's sign and axis say little.", "The remaining notes are on the crystal's structure and ground state.", "The crystal lies 25 meV per atom above another structure of this formula, one from our own calculations in space group P-1."]}, "run_times": {"this_property": ["r²SCAN+rVV10 single point with electric field gradients (6 atoms, 225 k-points, 800 eV cutoff): 1.9 min on 4 vCPUs (Intel Xeon)."]}}